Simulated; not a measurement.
{"formula": "Gd3MoO7", "space_group": "Pnma", "property": "effective masses", "method": {"name": "r²SCAN+U without spin–orbit coupling or phonons, as the bare bands' conductivity masses, averaged over each edge's carriers at 300 K", "program": "The DFT code and BoltzTraP2 26.3.1"}, "notes": ["A carrier's mass is the harmonic mean over directions.", "The distance to the next band is the least at one k-point, among the states within 0.1 eV of the edge.", "A density-of-states mass is that of one band with both spins which would hold as many carriers.", "Spin–orbit coupling on its heavy atoms can change the masses markedly.", "The moments are held in their order, which a real crystal may have lost at 300 K. Another order, even of nearly the same energy, can halve or double a heavy mass.", "These masses can depend strongly on the U, and with the same U two codes differed by a quarter in one of our tests. Real carriers in such a crystal may hop as small polarons, which are left out.", "Coordinates of k are in the reciprocal axes of the conventional cell.", "The remaining notes are on the crystal's structure and ground state.", "The gap in r²SCAN+U may be too narrow, but a U on Mo or W can also open a gap in a crystal that is really a metal.", "r²SCAN+U can choose the wrong magnetic order, or give one to a crystal that really has none."], "caution": "Some of these results are doubtful; see the notes after them.", "structure": {"cell": {"a": 7.396, "b": 10.666, "c": 7.543}, "sites": [["Gd", "4c", 0.017, 0.25, 0.2], ["Gd", "8d", 0.2466, 0.5256, 0.0417], ["Mo", "4c", 0.4959, 0.25, 0.7548], ["O", "4c", 0.2449, 0.25, 0.6505], ["O", "8d", 0.0398, 0.1262, 0.9498], ["O", "8d", 0.0454, 0.6086, 0.3952], ["O", "8d", 0.2396, 0.6164, 0.7684]], "relaxed_in": "r²SCAN+U (U = 2.7 eV on Mo)", "starting_structure": "a calculated one from the Alexandria database"}, "values": {"electron_mass_mₑ": 2.9, "electron_masses_by_direction_mₑ": {"along a": 1.4, "along b": 4.6, "along c": 12}, "electron_density_of_states_mass_mₑ": 2.4, "effective_density_of_conduction_states_at_300_K_per_cm3": 9.2e+19, "conduction_bottom_at": "Γ", "distance_to_the_next_conduction_band_of_its_spin_eV": 0.0, "distance_to_the_conduction_bottom_of_the_other_spin_eV": 0.41, "hole_mass_mₑ": 3.2, "hole_masses_by_direction_mₑ": {"along a": 1.2, "along b": 13, "along c": 30}, "hole_density_of_states_mass_mₑ": 7.0, "effective_density_of_valence_states_at_300_K_per_cm3": 4.6e+20, "valence_top_at": "near k = (0.38, 0.17, 0.04)", "distance_to_the_next_valence_band_of_its_spin_eV": 0.0, "distance_to_the_valence_top_of_the_other_spin_eV": 1.2}, "ground_state": {"method": "r²SCAN+U", "program": "dft", "energy_above_hull_meV_per_atom": 3, "magnetic_order": "ferrimagnetic"}, "notes_on_the_results": {"on_the_method": {"known_error": "We have no test on magnets or on bands as narrow as its holes', whose masses depend strongly on the functional and the U, and whose real carriers often hop as small polarons."}}, "run_times": {"this_property": ["r²SCAN+U single point with band energies, 14 runs (44 atoms, 72 k-points, spin-polarised): from 40 s (bands at 2 k-points) to 4.2 min (bands at 108 k-points) on 16 vCPUs, summing to 36 min.", "BoltzTraP2, band interpolation and Boltzmann transport (44 atoms, 9 bands, 646 irreducible k-points): 16 s on 4 vCPUs (AMD EPYC).", "Together these used 9.7 vCPU-hours."]}}